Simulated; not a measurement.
{"formula": "Cr2ZrSe4", "space_group": "C2/m", "property": "relaxed structure and formation energy", "method": {"name": "r²SCAN", "program": "dft", "known_error": "On magnetic metals in our tests, it missed measured formation enthalpies by 0.08 eV per atom and volumes by 2% on average. Its competing phases and elements may have used any of our builds. Put on one zero, their energies agreed within 0.13 meV per atom in nine of ten, but about one magnetic run in fifty ended in another state."}, "notes": ["A learned potential took the relaxation's first steps, and DFT finished it. No distortion of lower symmetry was looked for, except any that an order of spins or orbitals brings, so the crystal may be unstable against one.", "The hull is built from a list of measured and predicted phases of these elements, in the same method. Most of those were relaxed by a learned potential and then loosely by DFT, which in a few left the potential's cell as it was.", "In our tests the cohesive energies of 22 transition metals missed by 0.4 eV per atom on average, and a compound carries its elements' errors in proportion.", "The states at the Fermi level are averaged over about 0.1 eV.", "A label such as Se1 counts that element's sites, in the structure's order.", "Our list of phases has no other structure of this formula, so none was compared.", "Without a U, r²SCAN can turn an insulating sulfide or selenide with moments into a metal, as r²SCAN did GaV₄S₈ in our tests, though most such metals had no gap in HSE06 either.", "r²SCAN can give a metal moments that are too large, or that the real one lacks, and can choose the wrong order.", "r²SCAN puts the magnetic metals Cr, Fe and Co too low in energy beside many of their compounds, so this crystal's energy above the hull may be too high."], "structure": {"cell": {"a": 14.071, "b": 3.705, "c": 6.573, "beta": 118.25}, "sites": [["Cr", "4i", 0.2599, 0, 0.2417], ["Zr", "2a", 0, 0, 0], ["Se", "4i", 0.1293, 0, 0.8034], ["Se", "4i", 0.3635, 0, 0.6983]], "relaxed_in": "r²SCAN", "before_relaxation": {"source": "a calculated one from the Open Quantum Materials Database", "space_group": "C2/m", "cell": {"a": 13.922, "b": 3.679, "c": 6.536, "beta": 117.74}, "sites": [["Cr", "4i", 0.255, 0, 0.2383], ["Zr", "2a", 0, 0, 0], ["Se", "4i", 0.1316, 0, 0.7995], ["Se", "4i", 0.3635, 0, 0.6927]]}}, "values": {"formation_energy_eV_per_atom": -1.047, "energy_above_hull_meV_per_atom": 42, "cohesive_energy_eV_per_atom": 4.3, "band_gap_eV": 0.0, "states_at_fermi_level_per_eV_per_atom": 0.35, "unenhanced_sommerfeld_coefficient_mJ_per_K2_per_mol_of_atoms": 0.83, "density_g_per_cm3": 5.62, "volume_Å3_per_atom": 21.56, "magnetic_order": "ferromagnetic", "kind_of_order_is_decided_in_this_method": true, "net_moment_μB_per_formula_unit": 7.58, "dimensions_of_bonding": 3, "is_polar": false, "nearest_neighbours_Å": {"Cr–Se": 2.53, "Zr–Se": 2.68}, "neighbours": {"Cr": "6 Se at 2.53 to 2.69 Å and 1 Zr at 3.22 Å [CrSe₆ octahedron, angles 83 to 95°]", "Zr": "6 Se (2 at 2.68 and 4 at 2.73 Å) and 2 Cr at 3.22 Å [ZrSe₆ octahedron, angles 85 to 95°]", "Se1": "3 Cr (2 at 2.53 and 1 at 2.58 Å) and 1 Zr at 2.68 Å", "Se2": "3 Cr (1 at 2.64 and 2 at 2.69 Å) and 2 Zr at 2.73 Å"}, "shortest_distances_of_other_pairs_Å": {"Cr–Cr": 3.57, "Zr–Zr": 3.71}, "lowest_mixture_of_other_formulas": [{"formula": "Cr3Se4", "space_group": "C2/m", "share_of_atoms": 0.5, "formation_energy_eV_per_atom": -0.826, "structure_is_from": "the Materials Project"}, {"formula": "ZrSe2", "space_group": "P-3m1", "share_of_atoms": 0.429, "formation_energy_eV_per_atom": -1.577, "structure_is_from": "the Materials Project"}, {"formula": "Cr", "share_of_atoms": 0.071}], "energy_above_that_mixture_meV_per_atom": 42}, "notes_on_the_results": {"notes": ["Through its 6 Se, Cr shares a face with 1 Zr, edges with 6 Cr, and corners with 6 Zr. Through its 6 Se, Zr shares faces with 2 Cr, edges with 2 Zr, and corners with 12 Cr.", "The formation energy is relative to antiferromagnetic bcc Cr, ω-Zr (lower in r²SCAN than its usual form) and trigonal Se."]}, "run_times": {"relaxation_and_ground_state": ["The learned potential PET-OMat, first guess at the structure, which DFT may not use (7 atoms): 6 s on 4 vCPUs (AMD EPYC).", "r²SCAN single point, 8 runs (7 atoms, spin-polarised): from 13 s (64 k-points) to 37 s (240 k-points, light settings) on 4 vCPUs, summing to 3.0 min.", "r²SCAN single point, 13 runs (spin-polarised): from 7 s (7 atoms, 288 k-points, light settings) to 34 s (14 atoms, 400 k-points) on 16 vCPUs, summing to 3.4 min.", "r²SCAN relaxation, 2 runs (spin-polarised, 6 steps): 18 s (7 atoms, 240 k-points) and 28 s (14 atoms, 160 k-points) on 16 vCPUs (AMD EPYC).", "r²SCAN single point with band energies (7 atoms, 648 k-points, bands at 433 k-points, spin-polarised): 24 s on 16 vCPUs (AMD EPYC).", "Together these used 86 vCPU-minutes."]}}